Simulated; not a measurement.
{"property": "capture of carriers at a defect's level", "host": "β-Si₃N₄", "formula": "Si3N4", "space_group": "P6_3/m", "defect": "an interstitial N", "symbol": "N_i", "level": "(+2/+1)", "series": ["Capture at the levels of N_i in β-Si₃N₄", "Capture at the (+2/+1) level of N_i in β-Si₃N₄, alone and with a neighbouring defect", "Capture at the (+2/+1) level of interstitials in β-Si₃N₄", "Capture at the (+2/+1) level of interstitial N, in several hosts"], "method": "Every value is calculated by DFT, and not measured, in our plane-wave PAW DFT code. Each is under its method's name: the screened hybrid HSE06; DD-r²SCAN, which is r²SCAN with a share of 1/ε∞ = 0.248 of unscreened exact exchange; the middle-range hybrid HISS; or plain r²SCAN, whose gap is too narrow. The cell has 168 sites, on r²SCAN's lattice, with one mean-value k-point and smooth cutoffs centred on 480 eV (HSE06 and HISS) and 510 eV (DD-r²SCAN and r²SCAN). Each charge's start came from a search of many sites, shapes and spins in r²SCAN and HSE06. HSE06 relaxed those starts. To find two states that a downhill path joins, one charge's structure is then given the other charge and relaxed. Each method relaxed both states at those spins, and followed each along the line through the minima, with closed shells kept unpolarised. Lower electronic states were searched for at both minima's structures, and not at the other points. The points take a looser SCF tolerance than the default, which moved a test's energy by under 0.2 meV. Where the carrier leaves its orbital on the defect, the difference of the two curves is extended as a straight line. Levels have Kumagai and Oba's correction (Phys. Rev. B 89, 195205), and count from that method's own band edges. The ions beyond the cell are added, as a second vibration that a point charge displaces, to the relaxation energies, Huang–Rhys factors, light, barriers and cross-sections. Cross-sections follow Alkauskas, Yan and Van de Walle (Phys. Rev. B 90, 075202), on each method's anharmonic curves. All take HSE06's electron–phonon coupling with the bands within 26 meV of the edge, uncorrected for the cell's charge, and a point charge's Sommerfeld factor at HSE06's harmonic mean mass. That analysis is by our own code. There is no spin–orbit coupling, dispersion term, vibrational entropy or narrowing of the gap by vibrations.", "lab_check": {"result": "This kind missed most of the marks that were set before it was compared with measurements. Only its levels passed. The figures are HSE06's, mostly for Si, Ge and GaN, and no gate oxide or silicon nitride was checked.", "levels": "Passed in HSE06 and DD-r²SCAN, and missed in the other two. 55 of 57 were found, and missed by 0.13 eV on average (10% of the gap), and by up to 0.67. DD-r²SCAN's missed by 0.13, HISS's by 0.18 and r²SCAN's by 0.28. Differences within a host missed by 0.14 eV, which is 90% of their mean size, though those over 0.2 eV had the right sign in 93% of pairs. The only three in oxides (Ga₂O₃ and ZnO) were all about 0.4 eV too shallow (34 to 71% of their depth). HSE06's gaps of GaN and AlN are 8% too narrow, and the other hybrids' 5 to 16% too wide. Oxides' gaps may be further off.", "relaxation_energies": "Missed. 20 were too large by 0.17 eV on average (53% of the measured mean), as an offset and not a factor, and the other hybrids' were larger still. In GaN about 0.07 eV of that comes from how the measured ones are defined. Changes within a host were good to 28%, and those over 0.1 eV had the right sign in 96% of pairs. Ten phonon energies were 37% too low, largely as they leave out the ions beyond the cell.", "light": "Missed. All 16 energies were too low, by 0.45 eV on average (17%; DD-r²SCAN's missed by 12% and HISS's by 11%) and by up to 1.3 in ZnO, though changes over 0.2 eV within a host all had the right sign. Ten widths in GaN were within 11% on average, but their order was unreliable.", "cross_sections": "Missed badly. 30 of 44 got a value. The 16 that release under three times their relaxation energy were off by a median factor of 10, and by up to 10⁵. The other 14 were off by a median factor of about 6,000, and by up to 10¹⁰ or more, nearly all too low, as were all 7 at attractive centres.", "barriers": "Missed. The cross-sections' own had a value for only 11, which missed by 0.02 eV on average, or as much as their size. Of the 16 classical barriers on the curves, 8 were under 0.1 eV, and the rest were 0.12 to 2.3 eV. So a high barrier or a small cross-section here doesn't show that the real capture is slow."}, "known_error": "A random sample, of 69 levels of 25 defects, was repeated in HSE06 in a cell about twice as large, at one k-point. In gaps over 2 eV the levels moved by 0.3% of the gap on average, the relaxation energies by 1.5% of their mean and the barriers by 5% of theirs. In narrower gaps those were 1.3%, 7% and 27%, the last mostly in a few cases. Cross-sections typically moved under twofold, but at worst by over 10⁵ (in Ge). By the later, fuller set of those repeats, about one in nine distances between the minima, and one in seven Huang–Rhys factors, moved by 10% or more. Searching 26 crossings in all coordinates changed their barriers by about 20% of their mean, and lowered 5 by over 0.1 eV. In a small cell, VASP's HSE06 repeated 172 sums of the two relaxation energies to 0.3% of their mean in the wider gaps, and to 0.5% in the narrower. In one more it ended in another electronic state, and was 55% higher. A barrier that rests on an extended curve is rough. Searching 47 defects again, with three times the random moves, found a state that was over 0.1 eV lower at 5 of their 154 stable charges (3%), all in oxides.", "definitions": "Q is the mass-weighted distance along the straight line from the higher charge's minimum (x = 0) to the lower's (x = 1). A charge's relaxation energy is its energy at the other's structure above its own minimum. Its phonon energy is from the cell's curvature along Q about that minimum, and its Huang–Rhys factor counts the phonons in its relaxation. A barrier on the curves is the least classical energy at which the two states meet, with the carrier at its band's edge. Tunnelling or a crossing off the line can make a real activation energy far lower, and a repulsive centre's field adds to it. Marcus's is (released − λ)²/4λ, for the mean relaxation energy λ, where the two are within twofold. A capture is inverted if it releases more than the final charge's relaxation energy. Light's energies are vertical ones, between the level and that band's edge. They're given where they lie in the gap and both charges keep the carrier on the defect, and don't show that it glows. A width is at half height, for a Gaussian. It takes one vibration along the line for all those in the cell, and so is narrower than they would give wherever soft and stiff ones both take part. A cross-section is for direct capture by many phonons alone, into one final structure, and is the coefficient over √(3kT/m), with the density-of-states mass. It leaves out capture through excited or hydrogen-like states, other vibrations, Auger capture and light, so a real one can be far larger. The carrier is taken to be in its band, though many oxides trap holes by themselves. A host's atom between the sites, with an empty site beside it, has sometimes just swung aside by about 1 Å, with its bonds whole. A small v is a vacancy.", "notes_with_values_in_HSE06_unless_they_name_another_method": ["Some of these results are doubtful; see the notes after them."], "band_gap_eV": {"HSE06": 5.77, "DD-r²SCAN": 6.95, "HISS": 6.62, "r²SCAN": 4.99}, "level_above_valence_band_eV": {"HSE06": 0.25, "DD-r²SCAN": 0.79, "HISS": 0.63, "r²SCAN": -0.23}, "distance_between_the_minima_u½Å": {"HSE06": 3.19, "DD-r²SCAN": 3.17, "HISS": 3.22, "r²SCAN": 3.34}, "longest_move_of_an_atom_Å": {"HSE06": 0.34, "DD-r²SCAN": 0.36, "HISS": 0.37, "r²SCAN": 0.4}, "part_of_each_relaxation_energy_from_ions_beyond_the_cell_eV": 0.21, "states": [{"charge": 2, "net_spin_μB": 1, "structure_in_HSE06": "One N lies 0.71 Å from a 3-fold site of N, with 1 N at 1.15 Å and 1 Si at 1.75 Å. Of the host's other atoms, these have drawn apart: Si–N from 1.73 to 2.88 Å.", "relaxation_is_a_rough_one_from_an_extended_curve_in": "HSE06, DD-r²SCAN, HISS and r²SCAN", "relaxation_energy_eV": {"HSE06": 1.33, "DD-r²SCAN": 1.52, "HISS": 1.65, "r²SCAN": 1.06}, "phonon_energy_meV": {"HSE06": 39, "DD-r²SCAN": 41, "HISS": 42, "r²SCAN": 38}, "Huang_Rhys_factor": {"HSE06": 31.0, "DD-r²SCAN": 33.0, "HISS": 36.0, "r²SCAN": 24.0}}, {"charge": 1, "net_spin_μB": 0, "structure_in_HSE06": "One N lies 0.66 Å from a 3-fold site of N, with 1 N at 1.22 Å and 2 Si at 1.78 to 1.87 Å. Of the host's other atoms, these have drawn apart: Si–N from 1.73 to 2.77 Å.", "relaxation_energy_eV": {"HSE06": 1.23, "DD-r²SCAN": 1.32, "HISS": 1.39, "r²SCAN": 1.06}, "phonon_energy_meV": {"HSE06": 54, "DD-r²SCAN": 57, "HISS": 60, "r²SCAN": 47}, "Huang_Rhys_factor": {"HSE06": 21.0, "DD-r²SCAN": 21.0, "HISS": 21.0, "r²SCAN": 20.0}}], "electron_capture": {"reaction": "N_i(+2) + e⁻ → N_i(+1)", "centre": "attractive", "energy_released_eV": {"HSE06": 5.51, "DD-r²SCAN": 6.16, "HISS": 6.0, "r²SCAN": 5.22}, "barrier_on_the_curves_eV": {"HSE06": "over 2.5", "DD-r²SCAN": "over 2.5", "HISS": "over 2.5", "r²SCAN": "over 2.5"}, "Marcus's_barrier_eV": {"HSE06": "over 2.5", "DD-r²SCAN": "over 2.5", "HISS": "over 2.5", "r²SCAN": "over 2.5"}, "emitted_light_eV": {"HSE06": 4.28, "DD-r²SCAN": 4.84, "HISS": 4.61, "r²SCAN": 4.16}, "its_width_at_0_K_eV": {"HSE06": 0.46, "DD-r²SCAN": 0.46, "HISS": 0.46, "r²SCAN": 0.43}, "doubts_on_the_cross_section": "In HSE06 the capture releases over three times its relaxation energy, where one vibration gives far too little, and other routes usually take over. An attractive centre often captures much faster through its hydrogen-like states.", "direct_multiphonon_cross_section_at_300_K_cm²": {"HSE06": "under 1e-24", "DD-r²SCAN": "under 1e-24", "HISS": "under 1e-24", "r²SCAN": "under 1e-24"}, "in_HSE06": {"coupling_eV_per_u½Å": 0.1, "coupling_taken_at": "N_i(+2)", "Sommerfeld_factor_at_300_K": 29.0}}, "hole_capture": {"reaction": "N_i(+1) + h⁺ → N_i(+2)", "centre": "repulsive", "energy_released_eV": {"HSE06": 0.25, "DD-r²SCAN": 0.79, "HISS": 0.63, "r²SCAN": -0.23}, "barrier_rests_on_an_extended_curve_in": "DD-r²SCAN", "Marcus's_barrier_eV": {"HSE06": 0.21, "DD-r²SCAN": 0.07, "HISS": 0.13, "r²SCAN": 0.39}, "absorbed_light_that_frees_the_carrier_eV": {"HSE06": 1.49, "DD-r²SCAN": 2.11, "HISS": 2.01, "r²SCAN": 0.82}, "direct_multiphonon_cross_section_at_300_K_cm²": {"HSE06": 2.5e-24, "DD-r²SCAN": 4.1e-21, "HISS": 7.3e-23, "r²SCAN": "under 1e-24"}, "its_range_among_the_hybrids_in_decades": 3.2, "in_HSE06": {"coupling_eV_per_u½Å": 0.012, "coupling_taken_at": "N_i(+2)", "Sommerfeld_factor_at_300_K": 0.00019, "coefficient_at_300_K_cm³_per_s": 2.9e-17, "cross_section_cm²": {"150 K": "under 1e-24", "450 K": 2.5e-22}}}, "agreement_between_methods": {"the_level_lies": {"in the gap's lower half": "HSE06, DD-r²SCAN and HISS", "outside the gap": "r²SCAN"}, "the_lower_barrier_on_the_curves_is": {"the hole's": "HSE06, DD-r²SCAN, HISS and r²SCAN"}, "the_electron's_capture_is": {"inverted": "HSE06, DD-r²SCAN, HISS and r²SCAN"}, "the_hole's_capture_is": {"not inverted": "HSE06, DD-r²SCAN, HISS and r²SCAN"}, "range_of_λ_among_the_hybrids_as_percent_of_its_mean": 17}, "atoms_in_HSE06": {"orbital_that_takes_the_carrier": "By Löwdin's projections at x = 0.5 and one k-point, which can make like atoms differ, it has 44% on N1 (mostly p), 18% on N2 (mostly p), 7% on N4 (mostly p) and 6% on N3 (mostly p), and 1% on the half of the atoms that is furthest from the defect.", "bonds_and_near_distances_that_change_most_Å_from_+2_to_+1": ["Si2–N1 2.476 → 1.867", "Si3–N2 1.948 → 1.775", "Si2–N2 1.941 → 1.871", "N1–N2 1.155 → 1.222", "Si4–N4 1.762 → 1.720", "N4–Si5 1.762 → 1.720"], "columns": "atom | place at x = 0, in Å from the defect's middle | move to x = 1, in Å | moments at x = 0 and 1, in μB | Bader charges likewise", "nearest_atoms": ["N1 | 0.00 0.00 0.00 | -0.13 -0.32 -0.01 | 0.50 0.00 | -0.44 -0.92", "N2 | -1.11 -0.33 0.00 | -0.24 0.11 0.01 | 0.15 0.00 | -0.67 -0.87", "Si1 | 1.50 0.89 0.00 | -0.24 -0.13 -0.01 | 0.03 0.00 | 3.19 3.19", "Si2 | -1.00 -2.27 -0.01 | 0.12 0.24 0.00 | 0.04 0.00 | 3.16 3.21", "N3 | 0.86 2.43 0.00 | -0.11 -0.07 0.00 | 0.06 0.00 | -2.36 -2.39", "N4 | 0.66 -2.58 -0.01 | 0.02 -0.18 0.00 | 0.02 0.00 | -2.36 -2.39", "Si3 | -2.45 1.08 0.00 | -0.03 0.07 0.00 | 0.04 0.00 | 3.16 3.18", "Si4 | 1.53 -3.00 1.47 | 0.01 -0.04 -0.01 | 0.00 0.00 | 3.19 3.19", "Si5 | 1.53 -3.00 -1.48 | 0.01 -0.04 0.01 | 0.00 0.00 | 3.19 3.19"]}, "curves_in_HSE06": {"columns": "x | Q in u½Å | the cell's energy in eV above its own minimum, of N_i(+2) | of N_i(+1). Brackets mark a point that the curve leaves out, as one charge's electrons are changing their state there or before it, and a dash one that wasn't obtained.", "points": ["-1.05 | -3.34 | 2.606 | 4.756", "-0.79 | -2.51 | 1.414 | 3.336", "-0.53 | -1.71 | 0.620 | 2.289", "-0.30 | -0.95 | 0.181 | 1.587", "0.00 | 0.00 | 0.000 | 1.027", "0.25 | 0.80 | 0.105 | 0.723", "0.50 | 1.60 | 0.366 | 0.446", "0.75 | 2.39 | 0.694 | 0.158", "1.00 | 3.19 | (0.883) | 0.000", "1.26 | 4.01 | (1.197) | 0.308", "1.35 | 4.31 | (1.507) | 0.622", "1.49 | 4.77 | (2.322) | 1.441", "1.63 | 5.19 | (3.513) | 2.655"]}, "host_crystal": {"primitive_cell_Å": ["0.0000 0.0000 -2.9061", "3.8027 -6.5865 0.0000", "-7.6055 0.0000 0.0000"], "supercell_matrix": [[0, 2, 1], [0, 1, -1], [-4, -1, 0]], "nearest_image_Å": 13.2, "means_over_directions_in_r²SCAN": {"optical_permittivity": 4.02, "static_permittivity": 7.75, "mean_longitudinal_optical_phonon_meV": 130}, "masses_of_one_band_and_valley_in_HSE06": {"electron": {"density_of_states": 0.71, "harmonic_mean": 0.47}, "hole": {"density_of_states": 1.0, "harmonic_mean": 0.96}}}, "notes_on_the_results": {"notes_with_values_in_HSE06_unless_they_name_another_method": ["In r²SCAN the level lies outside the gap, so one of the two charges would give up its carrier to a band."]}, "run_times": ["HSE06 relaxation and search for lower electronic states in our DFT code, 3 runs (169 atoms): 16 to 17 s each on one H200.", "HSE06 in our DFT code: both charges' relaxations, the points of both curves, and the searches for lower electronic states (169 atoms): 125 s on one H200.", "HSE06 relaxation of the perfect supercell, and band edges in the primitive cell, in our DFT code (168 atoms): 27 s on one H200.", "HSE06 electron–phonon couplings with the band edges in our DFT code (169 atoms): 57 s on one H200.", "DD-r²SCAN in our DFT code: both charges' relaxations, the points of both curves, and the searches for lower electronic states (169 atoms): 191 s on one H200.", "DD-r²SCAN relaxation of the perfect supercell, and band edges in the primitive cell, in our DFT code (168 atoms): 17 s on one H200.", "HISS in our DFT code: both charges' relaxations, the points of both curves, and the searches for lower electronic states (169 atoms): 188 s on one H200.", "HISS relaxation of the perfect supercell, and band edges in the primitive cell, in our DFT code (168 atoms): 37 s on one H200.", "r²SCAN in our DFT code: both charges' relaxations, the points of both curves, and the searches for lower electronic states (169 atoms): 402 s on 32 vCPUs (AMD EPYC).", "r²SCAN relaxation of the perfect supercell, and band edges in the primitive cell, in our DFT code (168 atoms): 12 s on 32 vCPUs (AMD EPYC)."]}